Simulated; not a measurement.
{"conductor": "CoSi2 (fluorite)", "boundary": "Σ11 (113)[1-10] symmetric tilt boundary", "disorientation_deg": 50.5, "guest": "Ni in place of Co", "series": ["The resistance that guests add to the Σ11 (113)[1-10] symmetric tilt boundary of CoSi2 (fluorite)", "The resistance that Ni adds to conductors' grain boundaries"], "method": "Landauer transmission at zero bias between two semi-infinite perfect crystals, from plane-wave PAW DFT in our DFT code, in r²SCAN, PBEsol and LAK (the meta-GGA of Lebeda, Aschebrock and Kümmel), all on one structure. The junction's potential comes from a slab of 181 atoms, with about 15 Å or more of each crystal, k-points that span 38 Å or more, a Gaussian smearing of 0.1 eV and no search for lower electronic states. Each crystal's potential comes from a bulk run of its own. The plane waves fade out smoothly around 510 eV in r²SCAN, 390 eV in PBEsol and 570 eV in LAK. The conductance per area, G, is averaged over the electrons' energies at 300 K, with the atoms at rest, and is summed over 409 inequivalent k-points in r²SCAN, which the program refined. With G₁ and G₂ the perfect crystals' ballistic conductances, the specific resistance is 1/G − (1/G₁ + 1/G₂)/2, a formula that takes the arriving electrons' directions to be randomised. 1 fΩ m² is 10⁻¹⁵ Ω m². Those sizes and methods are of the cell with 2.13 guests per nm². The clean boundary has the same cutoffs, in its own repeat.", "structure_found_by": "The clean boundary is flat, ordered and at 0 K. 2,272 trials on interatomic potentials, ranked by the learned potential PET-MAD, proposed its forms, at the crystal's own composition. r²SCAN relaxed the best in a periodic bicrystal, whose boundaries are about 12 Å apart, and this is the lowest that ended soundly, or the simplest that ties with it. It was then set between two perfect crystals at r²SCAN's lattice, which were held at the offset of that bicrystal's grains, and r²SCAN relaxed the 18 Å between them again, in a slab with about 7 Å or more of each. At 1.07 guests per nm², a learned potential proposed the guest's sites, r²SCAN relaxed 14 of them, and the lowest sound one was taken. Each denser cell starts from that site in a smaller repeat, with no new search, so it needn't be the lowest form at its coverage, and whether it would form wasn't calculated. Every cell was relaxed as a bicrystal with guests at one of its two boundaries, whose grains could part and slide, and then between perfect crystals as the clean one was. The guests are an ordered array, and not a random one. The dilute guest had no moment over 0.1 μB, so no cell has spin.", "tests": "On 15 ordered grain boundaries in 11 conductors, 25 Å of each crystal in the slab changed the resistance by at most 0.5%. Relaxing a region about 10 Å thicker around each of those boundaries changed its resistance by at most 2%. As a second code, SIESTA with TBtrans repeated 200 of our smaller ordered boundaries in PBEsol, on the same structures and by the same formula. Of those, 95 had a guest, and 183 were drawn at random. It gave no result on 2 more. Our DFT code's whole resistance differed from SIESTA's by a median 1.3%, and by at most 20%. In seven null tests, in which the guest was the host's own atom in a shaken supercell, the resistance came within 1.5% of the clean boundary's, and our margin for a real change is twice that. Without the refined run, what the guests add in the main method moved by a median 0.2% of the clean boundary's resistance, and by at most 3%, in 51 cells of 19 cases. A null test at copper's coherent twin was then 3.6% off, so without that run the margin is 7% at a boundary that reflects under a tenth.", "lab_check": "We found no usable measurement of what a known amount of an impurity adds to a boundary's resistance. On elemental metals' clean boundaries this method missed its lab check, as in earlier studies, since real polycrystals resisted up to several times as much.", "the_dilute_site": {"about": "In r²SCAN, PBEsol and RPBE, on r²SCAN's structures, scaled to each method's lattice, at a fixed length and at 0 K. A negative energy favours the boundary over the guest's lowest such site in the bulk. In 20 tests, twice the area moved such an energy by about 0.04 eV on average (3 to 6% of the mean size), and by 0.2 eV at most. The lab check above isn't of these energies.", "sort": "in place of Co", "distance_from_the_boundary's_plane_A": 3.58, "segregation_energy_eV": {"r²SCAN": 0.12, "PBEsol": 0.1, "RPBE": 0.09}}, "by_coverage": [{"guests_per_nm2": 1.07, "guests'_spacing_along_their_rows_and_between_those_A": [8.4, 11.1], "doubts": ["Some of these results are doubtful; see the notes after them."], "results": {"r²SCAN": {"specific_resistance_fOhm_m2": 2.07, "conductance_per_fOhm_m2": 0.3018, "perfect_crystal's_ballistic_conductance_per_fOhm_m2": 0.802, "percent_of_channels_reflected": 62.4, "program's_estimate_of_the_k_sum's_error_in_the_conductance_percent": 0.6}, "PBEsol": {"specific_resistance_fOhm_m2": 1.95, "conductance_per_fOhm_m2": 0.3144, "perfect_crystal's_ballistic_conductance_per_fOhm_m2": 0.811, "percent_of_channels_reflected": 61.2, "program's_estimate_of_the_k_sum's_error_in_the_conductance_percent": 0.5}, "LAK": {"specific_resistance_fOhm_m2": 2.15, "conductance_per_fOhm_m2": 0.293, "perfect_crystal's_ballistic_conductance_per_fOhm_m2": 0.794, "percent_of_channels_reflected": 63.1, "program's_estimate_of_the_k_sum's_error_in_the_conductance_percent": 0.6}}, "clean_boundary's_specific_resistance_fOhm_m2": {"r²SCAN": 1.99, "PBEsol": 1.87, "LAK": 2.06}, "added_resistance_fOhm_m2": {"r²SCAN": 0.08, "PBEsol": 0.08, "LAK": 0.09}, "added_as_percent_of_the_clean": {"r²SCAN": 4, "PBEsol": 4, "LAK": 4}, "agreement": "All 3 methods with a value have it raise the resistance, by 4%.", "in_r²SCAN": {"guest's_neighbours_within_1.25_times_its_shortest_bonds_A": {"Si": [2.32, 2.33, 2.35, 2.35, 2.36, 2.38, 2.41, 2.43], "Co": [2.53]}, "widening_over_the_clean_boundary_A": 0.0, "grains'_slide_from_the_start_A": 0.01, "largest_change_in_a_distance_under_3.5_A_from_the_start_A": 0.01, "guest's_Bader_charge_e": "left out, as the program doubted its basins"}, "notes_on_the_results": {"doubts": ["In r²SCAN and PBEsol and LAK this cell or the clean one lacks the second, refined self-consistent run, so their difference is less sure."]}}, {"guests_per_nm2": 2.13, "guests'_spacing_along_their_rows_and_between_those_A": [6.5, 7.2], "doubts": ["Some of these results are doubtful; see the notes after them."], "results": {"r²SCAN": {"specific_resistance_fOhm_m2": 2.2, "conductance_per_fOhm_m2": 0.2899, "perfect_crystal's_ballistic_conductance_per_fOhm_m2": 0.802, "percent_of_channels_reflected": 63.9, "program's_estimate_of_the_k_sum's_error_in_the_conductance_percent": 0.6}, "PBEsol": {"specific_resistance_fOhm_m2": 2.07, "conductance_per_fOhm_m2": 0.303, "perfect_crystal's_ballistic_conductance_per_fOhm_m2": 0.81, "percent_of_channels_reflected": 62.6, "program's_estimate_of_the_k_sum's_error_in_the_conductance_percent": 0.5}, "LAK": {"specific_resistance_fOhm_m2": 2.3, "conductance_per_fOhm_m2": 0.2811, "perfect_crystal's_ballistic_conductance_per_fOhm_m2": 0.796, "percent_of_channels_reflected": 64.7, "program's_estimate_of_the_k_sum's_error_in_the_conductance_percent": 0.6}}, "clean_boundary's_specific_resistance_fOhm_m2": {"r²SCAN": 1.99, "PBEsol": 1.87, "LAK": 2.06}, "added_resistance_fOhm_m2": {"r²SCAN": 0.22, "PBEsol": 0.19, "LAK": 0.24}, "added_as_percent_of_the_clean": {"r²SCAN": 11, "PBEsol": 10, "LAK": 12}, "agreement": "All 3 methods with a value have it raise the resistance, by 10% to 12%.", "in_r²SCAN": {"guest's_neighbours_within_1.25_times_its_shortest_bonds_A": {"Si": [2.32, 2.33, 2.35, 2.35, 2.35, 2.38, 2.4, 2.43], "Co": [2.53]}, "widening_over_the_clean_boundary_A": 0.01, "grains'_slide_from_the_start_A": 0.02, "largest_change_in_a_distance_under_3.5_A_from_the_start_A": 0.05, "guest's_Bader_charge_e": "left out, as the program doubted its basins"}, "notes_on_the_results": {"doubts": ["In r²SCAN and PBEsol and LAK this cell or the clean one lacks the second, refined self-consistent run, so their difference is less sure."]}}], "the_boundary": {"about": "In r²SCAN, for the clean boundary in the periodic bicrystal. A bond joins unlike atoms within 2.88 Å. An atom is disturbed if its neighbours lie, as a root mean square, over a tenth of the shortest bond from their places in either grain.", "lattice_constants_A": [5.316, 5.316, 5.316], "energy_J_m2": 1.024, "excess_volume_A3_per_A2": 0.06, "repeat's_area_A2": 46.9, "the_boundary's_plane_is": "no mirror or glide plane", "disturbed_atoms_per_nm2": 44.8, "net_bonds_missing_per_nm2": -2.1, "shortest_distances_A": {"bicrystal": {"Co–Co": 2.54, "Co–Si": 2.19, "Si–Si": 2.24}, "bulk": {"Co–Co": 3.76, "Co–Si": 2.3, "Si–Si": 2.66}}}, "structure_at_2.13_guests_per_nm2": {"guest's_place_among_the_atoms_between_counted_from_0": 20, "repeat_in_the_plane_A": [[7.5173, 0.0, 0.0], [1.8793, 6.233, 0.0]], "lower_crystal": {"fills_the_heights_below_A": 2.792, "vectors_A": [[-3.7587, 0.0, 0.0], [1.8793, -6.233, 0.0], [1.8793, -2.8332, 1.6027]], "atoms_A": [["Co", 1.879, 0.635, 0.388], ["Si", 1.879, 1.768, 2.391], ["Si", 1.879, 4.035, 6.398]]}, "atoms_between_A": [["Si", 3.759, 3.467, 3.2], ["Si", 7.517, 3.469, 3.2], ["Co", 7.515, 1.196, 3.587], ["Co", 3.761, 1.195, 3.586], ["Si", 5.639, 5.161, 4.002], ["Si", 1.878, 5.164, 3.996], ["Si", 5.638, 0.631, 4.781], ["Si", 1.88, 0.619, 4.761], ["Co", 3.757, 4.595, 5.224], ["Co", 7.519, 4.601, 5.226], ["Si", 7.509, 2.328, 5.578], ["Si", 3.768, 2.321, 5.585], ["Si", 1.88, 4.021, 6.403], ["Si", 5.638, 4.034, 6.427], ["Co", 1.878, 1.736, 6.757], ["Co", 5.64, 1.746, 6.799], ["Si", 3.779, 5.722, 7.212], ["Si", 7.498, 5.722, 7.215], ["Si", 7.522, 1.202, 7.96], ["Si", 3.755, 1.181, 7.974], ["Ni", 1.882, 5.175, 8.481], ["Co", 5.637, 5.173, 8.504], ["Si", 1.89, 2.83, 8.692], ["Si", 5.632, 2.887, 8.75], ["Si", 7.418, 4.6, 9.715], ["Si", 3.873, 4.584, 9.739], ["Co", 7.549, 2.318, 10.003], ["Co", 3.735, 2.28, 10.022], ["Si", 7.497, 0.057, 10.532], ["Si", 5.651, 6.153, 10.618], ["Co", 1.883, 4.027, 10.734], ["Si", 5.644, 1.709, 10.966], ["Si", 1.884, 1.553, 10.97], ["Co", 7.586, 5.642, 12.01], ["Co", 3.698, 5.585, 12.057], ["Si", 7.646, 3.25, 12.125], ["Si", 3.63, 3.223, 12.127], ["Si", 5.653, 1.524, 13.193], ["Si", 1.866, 1.46, 13.225], ["Si", 5.648, 6.035, 13.484], ["Si", 1.869, 6.094, 13.588], ["Co", 3.752, 2.138, 14.115], ["Co", 7.527, 2.203, 14.137], ["Si", 3.758, 4.445, 14.39], ["Si", 7.516, 4.476, 14.394], ["Si", 5.629, 2.761, 15.36], ["Si", 1.89, 2.763, 15.374], ["Co", 5.636, 5.037, 15.555], ["Co", 1.88, 5.036, 15.585], ["Si", 7.518, 1.055, 16.133], ["Si", 3.759, 1.044, 16.136], ["Si", 7.511, 5.588, 16.852], ["Si", 3.764, 5.588, 16.853], ["Co", 5.637, 1.618, 17.321], ["Co", 1.881, 1.616, 17.328], ["Si", 5.639, 3.918, 17.649], ["Si", 1.879, 3.915, 17.658], ["Si", 7.516, 2.203, 18.505], ["Si", 3.76, 2.202, 18.506], ["Co", 3.761, 4.47, 18.864], ["Co", 7.515, 4.472, 18.867], ["Si", 5.639, 0.497, 19.314], ["Si", 1.878, 0.495, 19.316], ["Si", 5.637, 5.038, 20.082], ["Si", 1.88, 5.037, 20.08], ["Co", 7.517, 1.07, 20.504], ["Co", 3.759, 1.07, 20.503], ["Si", 3.759, 3.343, 20.89], ["Si", 7.517, 3.344, 20.889]], "upper_crystal": {"fills_the_heights_above_A": 21.295, "vectors_A": [[3.7587, 0.0, 0.0], [-1.8793, 6.233, 0.0], [-1.8793, 2.8332, 1.6027]], "atoms_A": [["Co", 7.518, 5.612, 12.48], ["Si", 7.518, 4.479, 14.483], ["Si", 7.518, 2.212, 18.49]]}}, "notes_on_the_results": {"doubts": ["In r²SCAN the guest hardly binds to this boundary, if at all, so it wouldn't gather there. Its site lies 3.6 Å from the plane, inside a grain."]}, "run_times": ["r²SCAN relaxation between two leads, in our DFT code (121 atoms): 16 s on one H200.", "r²SCAN relaxation of a bicrystal and its third vector, in our DFT code, 2 runs (90 to 180 atoms): 46 to 91 s each on 32 vCPUs (AMD EPYC).", "r²SCAN relaxation of a bicrystal and its third vector, in our DFT code, 2 runs (90 to 180 atoms): 11 to 14 s each on one H200.", "r²SCAN relaxation between two leads, in our DFT code, 2 runs (121 to 242 atoms): 200 to 435 s each on 32 vCPUs (AMD EPYC 9755, Intel Xeon).", "r²SCAN transmission in our DFT code, 2 runs (181 to 362 atoms): 123 to 411 s each on one H100.", "PBEsol transmission in our DFT code, 2 runs (181 to 362 atoms): 116 to 316 s each on one H100.", "LAK transmission in our DFT code, 2 runs (181 to 362 atoms): 149 to 481 s each on one H100.", "r²SCAN transmission in our DFT code (181 atoms): 1,387 s on 32 vCPUs (AMD EPYC).", "PBEsol transmission in our DFT code (181 atoms): 5,811 s on 32 vCPUs (Intel Xeon).", "LAK transmission in our DFT code (181 atoms): 3,809 s on 32 vCPUs (AMD EPYC)."]}